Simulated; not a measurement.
{"defect": "N in place of O", "passivant": "F", "place": "0.6 Å into the amorphous In₂O₃ from interface 1, amorphous In₂O₃ under amorphous HfO₂", "stack": "amorphous HfO₂ on amorphous In₂O₃", "series": ["F beside N on the O site of amorphous In₂O₃ in a stack of amorphous HfO₂ on amorphous In₂O₃, by its depth at interface 1, amorphous In₂O₃ under amorphous HfO₂"], "model": "The clean cell has 250 atoms and is 11.0 × 11.0 Å in the plane. It repeats 14 Å of amorphous In₂O₃ and 12 Å of amorphous HfO₂, with no vacuum. The periodic stack has 14 Å of amorphous In₂O₃ and 12 Å of amorphous HfO₂, with two abrupt interfaces and no hydrogen. Both glasses were melted and quenched together, with walls to keep their cations from mixing, on the learned potential NEP89, and then annealed on the learned potential PET-MAD, while a restraint kept the layers from polarising along the normal. This one was chosen from 8 that r²SCAN relaxed, by their energies, gaps, built-in fields and odd coordinations. r²SCAN aged it by keeping whichever of 420 local disturbances lowered it without ordering the glass further, and relaxed its atoms and its period at a fixed area. It is one model of many possible local structures.", "method": "Plane-wave PAW DFT in our DFT code, with waves that fade out about a cutoff of 510 eV and end at 561, the one k-point (¼, ¼, ¼) and 0.01 eV of Gaussian smearing. The meta-GGA r²SCAN and the screened hybrid HSE06 each relaxed all the atoms, at a fixed lattice. The learned potential PET-MAD, which knows no charge, relaxed 44 starts of the bare defect and 92 with the passivant, and proposed their forms. Rough neutral single points, and then the relaxed states' orbitals, suggested which charges could be stable with the Fermi level between about -0.3 and 3.6 eV on HSE06's scale below. No charge past ±4 was tried, nor past ±2 in a cell that differs from the clean one only by an O atom or an added H. This case is an exception, as its search went on to +6. r²SCAN relaxed the likeliest forms, and any that were built by rule, with the charge +5, +4, +3, +2, +1, 0 or −1 when bare and +6, +4, +3, +2, +1, 0, −1 or −2 with the passivant. In each charge that the bare defect or the passivated one held, it also relaxed any new form among the lowest two that another learned potential found from those forms and 32 or more distortions. For the bare and the passivated defect that search had two rounds, whose starts and forms are counted together, repeats included. The second had more and other distortions, and handed up to twice as many forms to r²SCAN. Since the first binding energies suggested that the two cells had settled differently, each was then also started from the other's stable states, with the passivant taken out or put in as ions. In the end, in the model of the images, one Gaussian and its dipole were replaced, unless that gave a lower energy, by three Gaussian charges of either sign, at the defect's centre and 4 Å above and below it, which add up to its own and are fitted to the far atoms' potential. The forms were then ranked again. HSE06 relaxed the lowest of them, and further starts. Each charge's lowest state was then solved again with a free spin and a search for lower electronic states. A charge counts only if it stays at the defect, and its periodic images are removed by this study's own solution of Komsa and Pasquarello's model for layered dielectrics. The single points are only of the charges that HSE06 holds. So small a cell can't show a shallow level. A layer's band edges are calculated apart, in the same functional on a k-mesh, and lined up by the potential at its inner atoms. They are the bulk material's, and lack a thin layer's confinement, though a monolayer's are those of the lone sheet. A crystal's have r²SCAN's shift from spin–orbit coupling, which nothing else has, and a glass's lie in the tails of its bands. No energy has vibrations or temperature.", "known_errors": "Against 10 measured activation energies of H₂'s reaction with dangling bonds and of the H's loss, with zero-point terms, HSE06 was 0.35 eV off on average (16% of their size). That missed our marks, but beat predicting no change between like cases. The others' mean misses were: HISS 0.36 eV (17%), r²SCAN 0.39 eV (18%). At the Si and Ge of a channel, its barriers counted from H₂ in the gas were on average 0.33 eV too low (21%), and its energies to free an H atom 0.48 eV too high (18%). Some of the measured barriers count from H₂ dissolved in the oxide, which could move that first error by 0.1 eV (6%) either way. Those are all in Si, SiGe, SiC or SiO₂, and no other material's, passivant's or step's energy was checked. r²SCAN's anharmonic X–H stretches were on average 2.6% from 12 measured ones, some of them on free surfaces. That failed our check, as it did no better between like cases than predicting no change. Against 10 measured levels of dangling bonds at Si and SiC under SiO₂, HSE06 was 0.58 eV off on average (28% of the gap). That failed our check, as it did no better between like cases than predicting no change. On Si its +1/0 levels were on average 0.31 eV too low (28%), and its 0/−1 levels 0.13 eV too high (12%). On SiC those of a C adatom over a second-layer C, which may not be the measured centre, were 2.01 eV too high (62%). Against 46 measured levels of main-group defects in bulk crystals, placed in the middle of such stacks' channels, HSE06 gave a value for 43, and was 0.13 eV off on average (7% of the gap). That missed our marks, but beat predicting no change between like cases. Against 24 measured levels of transition metals placed likewise, HSE06 was 0.18 eV off on average (13% of the gap). That passed our check. Against 9 measured levels in insulators, which are less surely assigned, HSE06 gave a value for 7, and was 0.54 eV off on average (8% of the insulator's calculated gap), mostly too low. That missed our marks, but beat predicting no change between like cases. Against 36 measured valence offsets at insulators, HSE06 was 0.73 eV off on average (36% of their size), mostly too low. That missed our marks, but beat predicting no change between like cases. HSE06's isotropic hyperfine couplings were a median of 22% from 9 measured ones. That missed our marks, but beat predicting no change between like cases. A 4×4 k-mesh moved r²SCAN's formation energies of seven defects by up to 0.03 eV (about 1%) in a stack on Si that is 12 Å wide, and a Si vacancy's by 0.18 eV (about 5%) in one of 11 Å. The search for forms had one round unless the method says two, and it can miss a lower one, above all in a glass. After one round, a harder search put some charge over 0.1 eV lower in r²SCAN in 18 of 70 random defects, by 0.55 eV on average (19% of those formation energies) and up to 1.3. After two, a third round did so in 8 of 50 others, by 0.47 eV on average (23% of those formation energies) and up to 1.0. A state with fewer than two unpaired electrons had our DFT code's light search for lower electronic states, and its standard one lowered none of 180 such states. In 139 defects, VASP's r²SCAN levels on the same structures differed by 0.02 eV on average (0.8% of the first layer's HSE06 gap). In 73 cases drawn at random, a wider search from another seed found a passivated form over 0.1 eV lower in r²SCAN for 21, by up to 3.44 eV (74% of its binding energy). In 69 cases, VASP's r²SCAN binding energy on the same structures differed by 0.03 eV on average (0.5%).", "notes": ["This site's other passivants may count from the higher form, so their energies needn't compare with these.", "The lone interstitial: In HSE06's charge −1 it brings the new bonds In3–F251, In5–F251, In12–F251, In28–O125 and In51–O61. Charge +1 is lower in part of the gap, with holes in a new bond between two of the stack's anions beside the F. At the valence edge only the ion is used, since such a glass can trap holes in that way by itself.", "Where a charge has rebonded, that goes into its binding and reaction energies too.", "At a level outside the gap of amorphous In₂O₃, one of the two charges would in time give its carrier to those bands. It stays at the defect here, since this thin cell's gap is wider or its own atoms hold it.", "Bare: In HSE06 these atoms have left their sites in the clean stack, by up to 3.3 Å: in charge +5 and +4, N251, In13, O61, O96, O107, O111, O120, O197, O220 and O239; in charge +3, In13, O61, O96, O107, O111, O120, O220 and O239; in charge +2, O61, O96, O107, O111, O220 and O239; in charge +1, O107. The energies and levels of such a charge include that rearrangement.", "Bare: In charge +2 and +1 the atoms ended in different forms in HSE06 and r²SCAN, so part of their difference is one of structure.", "Bare: In HSE06's charge +5, +4, +3 and +2 the stack has rebonded well beyond the defect, and an atom over 5 Å away has moved by over 1 Å. Its energy and levels include that rearrangement.", "Bare: In HSE06 the far atoms' potential fits the model of charge +5 poorly, so its correction is less sure.", "Bare: A level within about 1 eV of an edge of amorphous In₂O₃ may be that of a carrier which the glass traps by itself, beside the defect.", "With the passivant: In HSE06's charge +4 and +3 the form given has rebonded, so that the defect left the site at which it was made, or spread into the glass. A level to a charge that stayed includes that rearrangement, which needn't be undone when the carrier returns.", "With the passivant: In HSE06 these atoms have left their sites in the clean stack, by up to 3.0 Å: in charge +2, N251; in charge +1 and 0, N251 and O220. The energies and levels of such a charge include that rearrangement.", "With the passivant: In charge −1 the atoms ended in different forms in HSE06 and r²SCAN, so part of their difference is one of structure.", "With the passivant: In HSE06 the far atoms' potential fits the model of charge +4 and +3 poorly, so its correction is less sure.", "With the passivant: A level within about 1 eV of an edge of amorphous In₂O₃ may be that of a carrier which the glass traps by itself, beside the defect.", "With the passivant: In charge +4 it lies 0.5 Å into the amorphous HfO₂ from interface 1, amorphous In₂O₃ under amorphous HfO₂.", "With the passivant: In charge +3 it lies 0.5 Å into the amorphous HfO₂ from interface 1, amorphous In₂O₃ under amorphous HfO₂.", "With the passivant: In charge +2 it lies 1.9 Å into the amorphous In₂O₃ from interface 1, amorphous In₂O₃ under amorphous HfO₂.", "With the passivant: In charge +1 it lies 1.7 Å into the amorphous In₂O₃ from interface 1, amorphous In₂O₃ under amorphous HfO₂.", "With the passivant: In charge 0 it lies 1.8 Å into the amorphous In₂O₃ from interface 1, amorphous In₂O₃ under amorphous HfO₂.", "With the passivant: In charge −1 it lies 2.0 Å into the amorphous In₂O₃ from interface 1, amorphous In₂O₃ under amorphous HfO₂.", "With the passivant: In charge −2 it lies 2.0 Å into the amorphous In₂O₃ from interface 1, amorphous In₂O₃ under amorphous HfO₂.", "The interstitial F that some binding energies count from isn't at the named place in every charge. In HSE06 its charge −1 lies 3.2 Å into the amorphous In₂O₃."], "conventions": "Edges, levels and orbitals count from each functional's own valence edge of amorphous In₂O₃, where that layer comes nearest to the bare defect, though a lone interstitial inside that layer counts from the edge at its own place. A built-in field makes that edge vary with depth, which moves any energy that changes the charge. A binding energy is what it takes to remove the passivant, and a reaction energy is negative where passivation gives energy off. An energy at an edge or at mid-gap has the Fermi level there in amorphous In₂O₃, and each defect in its lowest held charge. Atoms keep their numbers in the clean stack, added ones follow those, and z runs across the layers. Each near atom is at its periodic image nearest the defect, so a bond may cross the cell's edge. An IAO charge is an atom's charge in our DFT code's intrinsic atomic orbitals.", "band_edges_eV": {"HSE06": {"amorphous In₂O₃": {"valence": 0.0, "conduction": 2.04}, "amorphous HfO₂": {"valence": -0.29, "conduction": 5.27}}, "HISS": {"amorphous In₂O₃": {"valence": 0.0, "conduction": 2.96}, "amorphous HfO₂": {"valence": -0.31, "conduction": 6.05}}, "TASK": {"amorphous In₂O₃": {"valence": 0.0, "conduction": 2.02}, "amorphous HfO₂": {"valence": -0.29, "conduction": 5.03}}, "r²SCAN": {"amorphous In₂O₃": {"valence": 0.0, "conduction": 1.12}, "amorphous HfO₂": {"valence": -0.28, "conduction": 4.16}}}, "binding_energy_eV": {"against a free F atom": {"with both in charge +4": {"HSE06": 4.61, "HISS": 4.76, "r²SCAN": 4.85}, "with both in charge +3": {"HSE06": 4.46, "HISS": 4.67, "r²SCAN": 4.57}, "with both in charge +2": {"HSE06": 3.43, "HISS": 3.53, "r²SCAN": 3.83}, "with both in charge +1": {"HSE06": 3.8, "HISS": 3.93, "r²SCAN": 4.1}, "with both in charge 0": {"HSE06": 3.71, "HISS": 3.72, "r²SCAN": 3.88}, "with both in charge −1": {"HSE06": 3.46, "HISS": 3.68, "r²SCAN": 3.94}, "at the valence edge": {"HSE06": 2.27, "HISS": 1.95, "r²SCAN": 3.33}, "at mid-gap": {"HSE06": 3.29, "HISS": 3.43, "r²SCAN": 3.89}, "at the conduction edge": {"HSE06": 4.3, "HISS": 3.68, "r²SCAN": 4.45}}, "against interstitial F, as found at one place 5.8 Å into the amorphous In₂O₃": {"at the valence edge, with that as the fluoride ion": {"HSE06": 1.08, "r²SCAN": 1.02}, "at mid-gap, with that as the fluoride ion": {"HSE06": 1.08, "r²SCAN": 1.02}, "at the conduction edge, with that as the fluoride ion": {"HSE06": 1.08, "r²SCAN": 1.02}, "at mid-gap, with that in its lowest charge, which in HSE06 is +1": {"HSE06": 0.47, "r²SCAN": 1.02}}}, "reaction_energy_at_mid-gap_eV": {"exchanging atoms with F₂ molecules": {"HSE06": -2.51, "HISS": -2.78, "r²SCAN": -3.03}, "from HF, giving off 1/2 H₂": {"HSE06": 0.39, "HISS": 0.26, "r²SCAN": -0.22}}, "effect on the gap of amorphous In₂O₃": {"bare, it has a deep level in the gap, though the search didn't reach charge +7, which may be lower; with the passivant, it has the charge +4 across the gap, as a fixed charge or an ionised donor, though the search didn't reach charge +6, which may be lower": ["HSE06"], "bare, it has a deep level in the gap, though the search didn't reach charge +7, which may be lower; with the passivant, it has a deep level in the gap, with a charge that has rebonded, though the search didn't reach charge +6, which may be lower": ["HISS", "TASK"], "bare, it has the charge +5 across the gap, as a fixed charge or an ionised donor, though the search didn't reach charge +7, which may be lower; with the passivant, it has the charge +4 across the gap, as a fixed charge or an ionised donor, though the search didn't reach charge +6, which may be lower": ["r²SCAN"]}, "lowest_held_charges_as_the_Fermi_level_rises_through_that_gap": {"bare": {"HSE06": ["+5", "+2"], "HISS": ["+5", "+2", "0", "−1"], "TASK": ["+5", "+3", "0", "−1"], "r²SCAN": ["+5"]}, "passivated": {"HSE06": ["+4"], "HISS": ["+4", "+3", "−1"], "TASK": ["+4", "−1", "−2"], "r²SCAN": ["+4"]}}, "charge_transition_levels_eV": {"bare": {"+5/+2": {"HSE06": 2.04, "HISS": 2.51, "TASK": 1.28, "r²SCAN": 1.2}, "+4/+3, which are never the lowest together in HSE06": {"TASK": 1.0}, "+3/+2, which are never the lowest together in HSE06": {"r²SCAN": 0.95}, "+2/0": {"r²SCAN": 1.24}, "+1/0, which are never the lowest together in HSE06": {"HSE06": 2.04, "HISS": 2.52, "TASK": 0.78, "r²SCAN": 1.06}, "0/−1": {"HSE06": 2.2, "HISS": 2.79, "TASK": 1.74, "r²SCAN": 1.54}}, "passivated": {"+4/+3": {"HSE06": 2.25, "HISS": 2.66, "TASK": 1.45}, "+3/+2, which are never the lowest together in HSE06": {"HSE06": 2.7, "HISS": 3.3, "TASK": 1.39, "r²SCAN": 1.69}, "+3/0": {"HSE06": 2.26, "HISS": 2.85, "TASK": 1.49, "r²SCAN": 1.37}, "+2/+1, which are never the lowest together in HSE06": {"HSE06": 1.97, "HISS": 2.52, "TASK": 1.75, "r²SCAN": 1.15}, "+1/0, which are never the lowest together in HSE06": {"HSE06": 2.12, "HISS": 2.73, "TASK": 1.32, "r²SCAN": 1.28}, "0/−1": {"HSE06": 2.46, "HISS": 2.82, "TASK": 1.1, "r²SCAN": 1.48}, "−1/−2": {"HSE06": 2.5, "HISS": 3.14, "TASK": 1.85}}}, "agreement_of_the_functionals": {"spread_of_the_binding_energy_at_mid-gap": "0.60 eV, or 18% of HSE06's binding energy", "all_give_the_reaction_with_the_elements_one_sign": true}, "bare_at_mid-gap_in_HSE06": [{"charge": "+5", "net_spin_moment_mu_B": 0, "atoms": [{"atom": "N251", "bonds_angstrom": {"O197": 1.217, "O61": 1.265}, "bond_angles_degrees": [112.1], "iao_charge": 0.34}, {"atom": "In2", "bonds_angstrom": {"O223": 2.079, "O122": 2.154, "O216": 2.223, "O54": 2.232, "O67": 2.235, "O73": 2.305}, "iao_charge": 1.27, "iao_charge_in_the_clean_stack": 1.25}, {"atom": "O79", "bonds_angstrom": {"In4": 2.057, "In48": 2.085, "In8": 2.103}, "bond_angles_degrees": [103.0, 113.2, 131.5], "iao_charge": -0.82, "iao_charge_in_the_clean_stack": -0.79}, {"atom": "In3", "bonds_angstrom": {"O220": 2.032, "O120": 2.08, "O217": 2.112, "O107": 2.137, "O226": 2.271}, "iao_charge": 1.23, "iao_charge_in_the_clean_stack": 1.24}, {"atom": "O185", "bonds_angstrom": {"Hf147": 2.007, "In47": 2.05, "In13": 2.145}, "bond_angles_degrees": [97.7, 119.7, 130.3], "iao_charge": -0.77, "iao_charge_in_the_clean_stack": -0.82}, {"atom": "In5", "bonds_angstrom": {"O173": 2.051, "O202": 2.071, "O128": 2.137, "O220": 2.147, "O111": 2.305}, "iao_charge": 1.25, "iao_charge_in_the_clean_stack": 1.2}, {"atom": "O61", "bonds_angstrom": {"N251": 1.265, "In24": 2.242}, "bond_angles_degrees": [106.8], "iao_charge": -0.36, "iao_charge_in_the_clean_stack": -0.83}, {"atom": "O239", "bonds_angstrom": {"In11": 2.039, "In44": 2.04, "In8": 2.115}, "bond_angles_degrees": [102.4, 119.3, 132.3], "iao_charge": -0.82, "iao_charge_in_the_clean_stack": -0.82}], "new_bonds_angstrom": {"In2–O216": 2.22, "In3–O107": 2.14, "In3–O226": 2.27, "In5–O111": 2.31, "In5–O220": 2.15, "In7–O111": 2.23, "In7–O202": 2.29, "In8–O64": 2.2, "In12–O96": 2.3, "In13–O107": 2.15, "In13–O217": 2.3, "In16–O184": 2.18, "In17–O57": 2.29, "In21–O120": 2.24, "In23–O78": 2.2, "In24–O60": 2.07, "In28–O125": 2.27, "In31–O180": 2.28, "In31–O207": 2.32, "In31–O218": 2.37, "In38–O225": 2.19, "In42–O209": 2.29, "In46–O88": 2.18, "In50–O240": 2.19, "O61–N251": 1.27, "Hf138–O227": 2.35, "Hf139–O190": 2.07, "Hf144–O203": 2.22, "Hf144–O235": 2.21, "Hf149–O219": 2.33, "Hf168–O244": 2.49, "O197–N251": 1.22}, "broken_bonds_angstrom": {"In2–O79": 3.28, "In3–O185": 3.54, "In5–O61": 2.79, "In5–O239": 4.5, "In7–O61": 3.94, "In7–O88": 3.49, "In8–O96": 3.75, "In12–O107": 4.44, "In13–O60": 3.54, "In15–O111": 2.78, "In17–O203": 2.72, "In19–O209": 2.98, "In21–O220": 4.16, "In23–O111": 4.44, "In23–O127": 2.72, "In24–O107": 5.5, "In31–O190": 2.52, "In37–O240": 3.43, "In39–O125": 3.28, "In42–O81": 2.97, "In46–O225": 3.6, "In47–O120": 3.34, "O56–Hf131": 3.03, "O102–Hf147": 2.96, "O113–Hf142": 3.52, "Hf138–O184": 3.22, "Hf141–O197": 3.89, "Hf144–O188": 3.57, "Hf149–O224": 3.02, "Hf166–O197": 4.68, "Hf169–O183": 3.61}, "largest_move_of_a_host_atom_angstrom": {"within 5 Å": 3.24, "beyond": 1.69}, "localised_orbitals": [{"eV": 3.0, "spin": "both", "filling": 0.0, "share_on_the_near_atoms": 0.92, "largest_shares": {"N251": 0.46, "O197": 0.22, "O61": 0.16}}], "included_correction_for_periodic_images_eV": 1.39}], "passivated_in_HSE06": [{"charge": "+4", "net_spin_moment_mu_B": 0, "atoms": [{"atom": "N251", "bonds_angstrom": {"O197": 1.211, "O61": 1.273}, "bond_angles_degrees": [111.6], "iao_charge": 0.34}, {"atom": "F252", "bonds_angstrom": {"Hf141": 2.07, "Hf139": 2.176}, "bond_angles_degrees": [163.2], "iao_charge": -0.49}, {"atom": "In2", "bonds_angstrom": {"O223": 2.078, "O122": 2.154, "O216": 2.227, "O67": 2.232, "O54": 2.234, "O73": 2.299}, "iao_charge": 1.27, "iao_charge_in_the_clean_stack": 1.25}, {"atom": "O79", "bonds_angstrom": {"In4": 2.058, "In48": 2.084, "In8": 2.105}, "bond_angles_degrees": [102.4, 114.3, 130.3], "iao_charge": -0.82, "iao_charge_in_the_clean_stack": -0.79}, {"atom": "In3", "bonds_angstrom": {"O220": 2.043, "O120": 2.087, "O217": 2.117, "O107": 2.122, "O226": 2.365}, "iao_charge": 1.22, "iao_charge_in_the_clean_stack": 1.24}, {"atom": "O185", "bonds_angstrom": {"Hf147": 1.997, "In47": 2.049, "In13": 2.124}, "bond_angles_degrees": [98.8, 123.4, 128.7], "iao_charge": -0.76, "iao_charge_in_the_clean_stack": -0.82}, {"atom": "In5", "bonds_angstrom": {"O173": 2.049, "O202": 2.067, "O128": 2.139, "O220": 2.173, "O111": 2.296}, "iao_charge": 1.24, "iao_charge_in_the_clean_stack": 1.2}, {"atom": "O61", "bonds_angstrom": {"N251": 1.273, "In24": 2.224}, "bond_angles_degrees": [107.0], "iao_charge": -0.38, "iao_charge_in_the_clean_stack": -0.83}], "new_bonds_angstrom": {"In2–O216": 2.23, "In3–O107": 2.12, "In3–O226": 2.36, "In5–O111": 2.3, "In5–O220": 2.17, "In7–O111": 2.24, "In7–O202": 2.26, "In8–O64": 2.2, "In12–O96": 2.29, "In13–O107": 2.16, "In13–O217": 2.32, "In16–O184": 2.18, "In17–O57": 2.28, "In21–O120": 2.24, "In23–O78": 2.2, "In24–O60": 2.06, "In28–O125": 2.27, "In31–O180": 2.31, "In31–O207": 2.42, "In31–O218": 2.35, "In38–O225": 2.18, "In42–O209": 2.3, "In46–O88": 2.19, "In49–O127": 2.33, "In50–O240": 2.19, "O61–N251": 1.27, "Hf138–O227": 2.36, "Hf139–O190": 2.18, "Hf139–F252": 2.18, "Hf141–F252": 2.07, "Hf144–O203": 2.22, "Hf144–O235": 2.24, "Hf168–O244": 2.5, "O197–N251": 1.21}, "broken_bonds_angstrom": {"In2–O79": 3.28, "In3–O185": 3.56, "In5–O61": 2.61, "In5–O239": 4.52, "In7–O61": 3.75, "In7–O88": 3.49, "In8–O96": 3.77, "In12–O107": 4.48, "In13–O60": 3.57, "In15–O111": 2.77, "In17–O203": 2.82, "In19–O209": 2.96, "In21–O220": 4.23, "In23–O111": 4.4, "In23–O127": 2.7, "In24–O107": 5.52, "In37–O240": 3.44, "In39–O125": 3.29, "In42–O81": 2.94, "In46–O225": 3.61, "In47–O120": 3.38, "O56–Hf131": 3.02, "O102–Hf147": 3.13, "O113–Hf142": 3.38, "Hf138–O184": 3.21, "Hf141–O197": 4.09, "Hf144–O188": 3.57, "Hf149–O224": 3.02, "Hf166–O197": 4.93, "Hf169–O183": 3.25}, "largest_move_of_a_host_atom_angstrom": {"within 5 Å": 3.2, "beyond": 1.65}, "localised_orbitals": [{"eV": 3.27, "spin": "both", "filling": 0.0, "share_on_the_near_atoms": 0.88, "largest_shares": {"N251": 0.45, "O197": 0.23, "O61": 0.14}}], "included_correction_for_periodic_images_eV": 0.87, "near_atoms_angstrom": {"O107": [-0.37, -0.01, 0.84], "In3": [-0.31, -0.73, -1.15], "O220": [1.5, -0.03, -1.78], "O197": [2.02, -0.91, 0.9], "O217": [-1.43, 0.96, -1.76], "In13": [-2.16, 1.12, 0.44], "Hf139": [0.4, -1.07, 2.46], "O120": [-1.18, -2.62, -0.9], "N251": [2.89, -0.14, 1.24], "O173": [0.96, 2.88, -0.97], "O185": [-3.0, -0.69, 1.18], "O113": [0.14, -2.93, 1.59], "In5": [2.63, 1.78, -1.4], "In30": [-0.03, -2.72], "O90": [-1.8, 3.18, 0.27], "O61": [3.7, 0.11, 0.29], "O226": [-0.9, -1.29, -3.37], "In12": [3.09, -1.3, -1.7], "O191": [0.76, 2.97, 2.3], "In31": [-0.73, 1.78, 3.41], "O56": [-2.5, 1.91, 2.39], "In21": [0.57, -3.91, -0.39], "O130": [2.56, -3.08, -0.76], "In38": [0.18, 4.05, 0.59], "F252": [2.36, -1.51, 3.3], "In47": [-4.19, -1.17, -0.42], "O128": [2.06, 2.24, -3.41], "Hf147": [-3.45, -1.18, 3.06], "O111": [4.1, 0.43, -2.53], "O202": [4.37, 2.59, -0.62], "In24": [5.3, 1.12], "Hf141": [3.99, -2.48, 4.12], "In4": [-2.54, 3.41, -4.76], "In48": [-3.23, -4.28, -5.56], "In8": [-4.88, -5.27, -2.92], "O79": [-3.85, 4.98, -4.6], "O223": [3.62, 4.44, -6.35], "O73": [3.37, -4.08, -7.11], "O67": [-4.9, -3.51, -6.62], "O122": [-3.69, 5.22, -7.46], "O54": [5.22, 3.58, -8.26], "In2": [5.19, -5.48, -7.17], "O216": [5.27, -4.58, -9.21]}}, {"charge": "+3", "net_spin_moment_mu_B": 1, "atoms": [{"atom": "N251", "bonds_angstrom": {"O197": 1.309, "O61": 1.368}, "bond_angles_degrees": [105.6], "iao_charge": 0.08}, {"atom": "F252", "bonds_angstrom": {"Hf141": 2.053, "Hf139": 2.172}, "bond_angles_degrees": [159.8], "iao_charge": -0.48}, {"atom": "In2", "bonds_angstrom": {"O223": 2.079, "O122": 2.151, "O67": 2.232, "O54": 2.237, "O216": 2.245, "O73": 2.297}, "iao_charge": 1.27, "iao_charge_in_the_clean_stack": 1.25}, {"atom": "O79", "bonds_angstrom": {"In4": 2.066, "In48": 2.078, "In8": 2.115}, "bond_angles_degrees": [101.2, 115.8, 129.3], "iao_charge": -0.83, "iao_charge_in_the_clean_stack": -0.79}, {"atom": "In3", "bonds_angstrom": {"O220": 2.041, "O120": 2.085, "O217": 2.126, "O107": 2.129, "O226": 2.412}, "iao_charge": 1.21, "iao_charge_in_the_clean_stack": 1.24}, {"atom": "O185", "bonds_angstrom": {"Hf147": 1.996, "In47": 2.038, "In13": 2.117}, "bond_angles_degrees": [98.7, 122.0, 128.6], "iao_charge": -0.76, "iao_charge_in_the_clean_stack": -0.82}, {"atom": "In5", "bonds_angstrom": {"O173": 2.041, "O202": 2.065, "O128": 2.154, "O220": 2.22, "O61": 2.252, "O111": 2.487}, "iao_charge": 1.25, "iao_charge_in_the_clean_stack": 1.2}, {"atom": "O239", "bonds_angstrom": {"In11": 2.031, "In44": 2.049, "In8": 2.124}, "bond_angles_degrees": [102.0, 119.1, 132.6], "iao_charge": -0.82, "iao_charge_in_the_clean_stack": -0.82}], "new_bonds_angstrom": {"In2–O216": 2.24, "In3–O107": 2.13, "In3–O226": 2.41, "In5–O111": 2.49, "In5–O220": 2.22, "In7–O111": 2.28, "In7–O202": 2.19, "In8–O64": 2.21, "In12–O197": 2.38, "In13–O107": 2.17, "In13–O217": 2.3, "In16–O184": 2.19, "In17–O57": 2.28, "In21–O120": 2.25, "In23–O78": 2.21, "In24–O60": 2.08, "In28–O125": 2.27, "In31–O180": 2.33, "In31–O218": 2.36, "In38–O225": 2.19, "In42–O209": 2.29, "In46–O88": 2.19, "In49–O127": 2.29, "In50–O240": 2.2, "O61–N251": 1.37, "Hf138–O227": 2.36, "Hf139–O190": 2.31, "Hf139–F252": 2.17, "Hf141–F252": 2.05, "Hf144–O203": 2.21, "Hf144–O235": 2.25, "Hf149–O219": 2.43, "Hf168–O244": 2.52, "O197–N251": 1.31}, "broken_bonds_angstrom": {"In2–O79": 3.23, "In3–O185": 3.52, "In5–O239": 4.53, "In7–O61": 3.73, "In7–O88": 3.47, "In8–O96": 3.71, "In12–O107": 4.25, "In13–O60": 3.56, "In17–O203": 2.82, "In19–O209": 2.95, "In21–O220": 4.26, "In23–O111": 4.36, "In23–O127": 2.73, "In24–O107": 5.59, "In37–O240": 3.43, "In39–O125": 3.32, "In42–O81": 2.95, "In46–O225": 3.64, "In47–O120": 3.4, "O56–Hf131": 3.02, "O102–Hf147": 3.09, "O113–Hf142": 3.42, "Hf138–O184": 3.19, "Hf141–O197": 4.06, "Hf144–O188": 3.57, "Hf166–O197": 4.98, "Hf169–O183": 3.21}, "largest_move_of_a_host_atom_angstrom": {"within 5 Å": 3.21, "beyond": 1.63}, "hirshfeld_spins": {"N251": 0.6, "O197": 0.22, "O61": 0.09}, "hyperfine_couplings_MHz": [{"atom": "In5", "isotope": "In-115", "isotropic": 155.4, "principal_values": [149.6, 150.3, 166.4]}, {"atom": "N251", "isotope": "N-14", "isotropic": 43.8, "principal_values": [1.2, 3.5, 126.8]}, {"atom": "O197", "isotope": "O-17", "isotropic": -22.7, "principal_values": [-100.3, 14.8, 17.5]}, {"atom": "In24", "isotope": "In-115", "isotropic": 81.6, "principal_values": [78.6, 79.4, 86.9]}], "localised_orbitals": [{"eV": 1.08, "spin": "up", "filling": 1.0, "share_on_the_near_atoms": 0.96, "largest_shares": {"N251": 0.49, "O197": 0.27, "O61": 0.13}}, {"eV": 4.79, "spin": "down", "filling": 0.0, "share_on_the_near_atoms": 0.49, "largest_shares": {"N251": 0.26, "O197": 0.09, "O61": 0.04}}], "included_correction_for_periodic_images_eV": 0.5}, {"charge": "+2", "net_spin_moment_mu_B": 2, "atoms": [{"atom": "N251", "bonds_angstrom": {"O220": 1.228, "In3": 2.198, "In21": 2.476}, "bond_angles_degrees": [101.7, 121.5, 130.7], "iao_charge": -0.13}, {"atom": "F252", "bonds_angstrom": {"In3": 2.148, "In31": 2.227, "Hf139": 2.426}, "bond_angles_degrees": [97.6, 110.9, 146.3], "iao_charge": -0.51}, {"atom": "O220", "bonds_angstrom": {"N251": 1.228, "In12": 2.244}, "bond_angles_degrees": [113.1], "iao_charge": -0.2, "iao_charge_in_the_clean_stack": -0.84}, {"atom": "In3", "bonds_angstrom": {"O217": 2.01, "O185": 2.077, "O120": 2.098, "F252": 2.148, "N251": 2.198}, "iao_charge": 1.26, "iao_charge_in_the_clean_stack": 1.24}, {"atom": "In13", "bonds_angstrom": {"O60": 2.05, "O84": 2.065, "O56": 2.072, "O185": 2.08, "O174": 2.166}, "iao_charge": 1.19, "iao_charge_in_the_clean_stack": 1.19}, {"atom": "O90", "bonds_angstrom": {"In38": 2.088, "In1": 2.13, "Hf146": 2.205}, "bond_angles_degrees": [105.9, 106.0, 109.4], "iao_charge": -0.83, "iao_charge_in_the_clean_stack": -0.81}, {"atom": "In21", "bonds_angstrom": {"O225": 2.085, "O130": 2.124, "O89": 2.14, "O104": 2.177, "O113": 2.238, "N251": 2.476}, "iao_charge": 1.18, "iao_charge_in_the_clean_stack": 1.2}, {"atom": "In24", "bonds_angstrom": {"O202": 2.079, "O107": 2.091, "O68": 2.171, "O84": 2.176, "O61": 2.326}, "iao_charge": 1.22, "iao_charge_in_the_clean_stack": 1.22}], "new_bonds_angstrom": {"In3–N251": 2.2, "In3–F252": 2.15, "In13–O174": 2.17, "In21–N251": 2.48, "In31–F252": 2.23, "Hf139–O250": 2.43, "Hf139–F252": 2.43, "O220–N251": 1.23}, "broken_bonds_angstrom": {"In3–O220": 2.73, "In13–O90": 2.99, "In21–O220": 3.41, "In24–O174": 2.65}, "largest_move_of_a_host_atom_angstrom": {"within 5 Å": 1.17, "beyond": 0.24}, "hirshfeld_spins": {"N251": 0.99, "O220": 0.66}, "hyperfine_couplings_MHz": [{"atom": "In3", "isotope": "In-115", "isotropic": 269.5, "principal_values": [249.8, 253.5, 305.3]}, {"atom": "O220", "isotope": "O-17", "isotropic": -33.6, "principal_values": [-79.9, -49.3, 28.5]}, {"atom": "In12", "isotope": "In-115", "isotropic": 55.6, "principal_values": [49.7, 50.1, 67.1]}, {"atom": "F252", "isotope": "F-19", "isotropic": 42.8, "principal_values": [30.3, 32.8, 65.3]}], "localised_orbitals": [{"eV": -0.18, "spin": "up", "filling": 1.0, "share_on_the_near_atoms": 0.66, "largest_shares": {"N251": 0.28, "O220": 0.23, "O111": 0.11, "O127": 0.05}}, {"eV": -0.01, "spin": "up", "filling": 1.0, "share_on_the_near_atoms": 0.9, "largest_shares": {"N251": 0.48, "O220": 0.29}}, {"eV": 2.97, "spin": "down", "filling": 0.0, "share_on_the_near_atoms": 0.8, "largest_shares": {"N251": 0.3, "O220": 0.26, "In3": 0.08}}, {"eV": 3.92, "spin": "down", "filling": 0.0, "share_on_the_near_atoms": 0.77, "largest_shares": {"N251": 0.39, "O220": 0.19}}], "included_correction_for_periodic_images_eV": 0.22}, {"charge": "+1", "net_spin_moment_mu_B": 1, "atoms": [{"atom": "N251", "bonds_angstrom": {"O220": 1.318, "In3": 2.082, "In21": 2.312}, "bond_angles_degrees": [97.8, 119.2, 134.0], "iao_charge": -0.33}, {"atom": "F252", "bonds_angstrom": {"In31": 2.075, "In3": 2.171}, "bond_angles_degrees": [112.3], "iao_charge": -0.52}, {"atom": "O220", "bonds_angstrom": {"N251": 1.318, "Hf139": 2.122}, "bond_angles_degrees": [124.8], "iao_charge": -0.36, "iao_charge_in_the_clean_stack": -0.84}, {"atom": "In3", "bonds_angstrom": {"O217": 2.002, "N251": 2.082, "O120": 2.136, "F252": 2.171, "O185": 2.183}, "iao_charge": 1.21, "iao_charge_in_the_clean_stack": 1.24}, {"atom": "In12", "bonds_angstrom": {"O111": 2.05, "O107": 2.111, "O130": 2.15, "O87": 2.159, "O61": 2.185}, "iao_charge": 1.22, "iao_charge_in_the_clean_stack": 1.23}, {"atom": "In13", "bonds_angstrom": {"O60": 2.062, "O56": 2.077, "O185": 2.084, "O84": 2.087, "O174": 2.179}, "iao_charge": 1.19, "iao_charge_in_the_clean_stack": 1.19}, {"atom": "O90", "bonds_angstrom": {"In38": 2.092, "Hf146": 2.159}, "bond_angles_degrees": [107.2, 108.6, 112.5], "iao_charge": -0.81, "iao_charge_in_the_clean_stack": -0.81}, {"atom": "In21", "bonds_angstrom": {"O225": 2.138, "O130": 2.156, "O89": 2.167, "O104": 2.189, "O113": 2.31, "N251": 2.312}, "iao_charge": 1.16, "iao_charge_in_the_clean_stack": 1.2}], "new_bonds_angstrom": {"In3–N251": 2.08, "In3–F252": 2.17, "In13–O174": 2.18, "In21–N251": 2.31, "In31–F252": 2.08, "Hf139–O220": 2.12, "Hf139–O250": 2.31, "O220–N251": 1.32}, "broken_bonds_angstrom": {"In3–O220": 2.61, "In12–O220": 3.53, "In13–O90": 2.98, "In21–O220": 3.17}, "largest_move_of_a_host_atom_angstrom": {"within 5 Å": 2.4, "beyond": 0.21}, "hirshfeld_spins": {"N251": 0.55, "O220": 0.31}, "hyperfine_couplings_MHz": [{"atom": "In3", "isotope": "In-115", "isotropic": -219.2, "principal_values": [-228.8, -220.9, -208.1]}, {"atom": "O220", "isotope": "O-17", "isotropic": -34.4, "principal_values": [-147.2, 20.5, 23.3]}, {"atom": "N251", "isotope": "N-14", "isotropic": 27.4, "principal_values": [-5.6, -2.2, 90.1]}, {"atom": "In21", "isotope": "In-115", "isotropic": -60.8, "principal_values": [-65.7, -61.9, -54.7]}], "localised_orbitals": [{"eV": 0.28, "spin": "up", "filling": 1.0, "share_on_the_near_atoms": 0.9, "largest_shares": {"N251": 0.41, "O220": 0.28}}, {"eV": 0.35, "spin": "up", "filling": 1.0, "share_on_the_near_atoms": 0.92, "largest_shares": {"N251": 0.4, "O220": 0.31}}, {"eV": 0.6, "spin": "down", "filling": 1.0, "share_on_the_near_atoms": 0.92, "largest_shares": {"N251": 0.35, "O220": 0.27, "In3": 0.07}}, {"eV": 3.51, "spin": "down", "filling": 0.0, "share_on_the_near_atoms": 0.81, "largest_shares": {"N251": 0.38, "O220": 0.21, "In12": 0.06}}], "included_correction_for_periodic_images_eV": 0.06}, {"charge": "0", "net_spin_moment_mu_B": 0, "atoms": [{"atom": "N251", "bonds_angstrom": {"O220": 1.48, "In3": 2.073, "In12": 2.323, "In21": 2.33}, "bond_angles_degrees": [87.8, 96.0, 110.2, 110.6, 120.0, 131.4], "iao_charge": -0.54}, {"atom": "F252", "bonds_angstrom": {"In31": 2.064, "In3": 2.178}, "bond_angles_degrees": [107.4], "iao_charge": -0.52}, {"atom": "In3", "bonds_angstrom": {"O217": 2.038, "N251": 2.073, "O120": 2.13, "F252": 2.178, "O185": 2.227}, "iao_charge": 1.22, "iao_charge_in_the_clean_stack": 1.24}, {"atom": "O220", "bonds_angstrom": {"N251": 1.48, "Hf139": 2.044, "In31": 2.492}, "bond_angles_degrees": [98.8, 118.4, 138.2], "iao_charge": -0.51, "iao_charge_in_the_clean_stack": -0.84}, {"atom": "In12", "bonds_angstrom": {"O111": 2.101, "O107": 2.134, "O130": 2.191, "O61": 2.28, "N251": 2.323, "O87": 2.341}, "iao_charge": 1.16, "iao_charge_in_the_clean_stack": 1.23}, {"atom": "In13", "bonds_angstrom": {"O60": 2.072, "O56": 2.079, "O84": 2.083, "O185": 2.085, "O174": 2.2}, "iao_charge": 1.19, "iao_charge_in_the_clean_stack": 1.19}, {"atom": "O90", "bonds_angstrom": {"In1": 2.09, "In38": 2.095, "Hf146": 2.154}, "bond_angles_degrees": [107.0, 109.2, 112.4], "iao_charge": -0.81, "iao_charge_in_the_clean_stack": -0.81}, {"atom": "In21", "bonds_angstrom": {"O225": 2.147, "O130": 2.147, "O104": 2.211, "O89": 2.233, "O113": 2.283, "N251": 2.33}, "iao_charge": 1.16, "iao_charge_in_the_clean_stack": 1.2}], "new_bonds_angstrom": {"In3–N251": 2.07, "In3–F252": 2.18, "In12–N251": 2.32, "In13–O174": 2.2, "In21–N251": 2.33, "In31–O220": 2.49, "In31–F252": 2.06, "Hf139–O220": 2.04, "Hf139–O250": 2.37, "O220–N251": 1.48}, "broken_bonds_angstrom": {"In3–O220": 2.5, "In12–O220": 3.16, "In13–O90": 2.92, "In21–O220": 3.16}, "largest_move_of_a_host_atom_angstrom": {"within 5 Å": 2.37, "beyond": 0.19}, "localised_orbitals": [{"eV": 0.54, "spin": "both", "filling": 1.0, "share_on_the_near_atoms": 0.86, "largest_shares": {"N251": 0.37, "O220": 0.23, "O130": 0.09, "In3": 0.07}}, {"eV": 0.98, "spin": "both", "filling": 1.0, "share_on_the_near_atoms": 0.86, "largest_shares": {"N251": 0.39, "O220": 0.29}}], "included_correction_for_periodic_images_eV": 0.0}, {"charge": "−1", "net_spin_moment_mu_B": 1, "atoms": [{"atom": "N251", "bonds_angstrom": {"In31": 2.087, "In3": 2.129, "Hf139": 2.209}, "bond_angles_degrees": [100.0, 123.5, 136.2], "iao_charge": -0.65}, {"atom": "F252", "bonds_angstrom": {"In3": 2.287, "In12": 2.335, "In5": 2.36}, "bond_angles_degrees": [97.7, 104.0, 152.0], "iao_charge": -0.53}, {"atom": "In3", "bonds_angstrom": {"O220": 2.034, "O217": 2.083, "N251": 2.129, "O120": 2.189, "F252": 2.287}, "iao_charge": 1.2, "iao_charge_in_the_clean_stack": 1.24}, {"atom": "O185", "bonds_angstrom": {"In13": 2.042, "Hf147": 2.097, "In47": 2.191}, "bond_angles_degrees": [97.9, 103.6, 118.4], "iao_charge": -0.81, "iao_charge_in_the_clean_stack": -0.82}, {"atom": "In5", "bonds_angstrom": {"O202": 2.032, "O173": 2.059, "O61": 2.11, "O128": 2.179, "F252": 2.36}, "iao_charge": 1.23, "iao_charge_in_the_clean_stack": 1.2}, {"atom": "O239", "bonds_angstrom": {"In11": 2.086, "In44": 2.226, "In8": 2.238}, "bond_angles_degrees": [82.2, 115.3, 122.1], "iao_charge": -0.83, "iao_charge_in_the_clean_stack": -0.82}, {"atom": "In19", "bonds_angstrom": {"O92": 2.069, "O101": 2.154, "O58": 2.16, "O125": 2.176, "O213": 2.191}, "iao_charge": 1.21, "iao_charge_in_the_clean_stack": 1.22}, {"atom": "O209", "bonds_angstrom": {"In28": 2.082, "In27": 2.195, "In36": 2.211, "In42": 2.311}, "bond_angles_degrees": [84.1, 89.8, 99.9, 119.7, 121.8, 142.7], "iao_charge": -0.82, "iao_charge_in_the_clean_stack": -0.81}], "new_bonds_angstrom": {"In3–N251": 2.13, "In3–F252": 2.29, "In5–F252": 2.36, "In12–F252": 2.33, "In31–N251": 2.09, "In42–O209": 2.31, "In51–O61": 2.3, "Hf139–N251": 2.21}, "broken_bonds_angstrom": {"In3–O185": 2.9, "In5–O239": 2.6, "In19–O209": 2.8, "In24–O61": 3.07, "In39–O125": 3.14, "In42–O81": 2.8, "In51–O83": 2.82}, "largest_move_of_a_host_atom_angstrom": {"within 5 Å": 0.53, "beyond": 0.46}, "hirshfeld_spins": {"N251": 0.82}, "hyperfine_couplings_MHz": [{"atom": "In31", "isotope": "In-115", "isotropic": -285.2, "principal_values": [-297.2, -284.9, -273.5]}, {"atom": "In3", "isotope": "In-115", "isotropic": -205.5, "principal_values": [-216.9, -205.0, -194.7]}, {"atom": "N251", "isotope": "N-14", "isotropic": 28.2, "principal_values": [-12.6, -11.6, 108.8]}, {"atom": "F252", "isotope": "F-19", "isotropic": 13.5, "principal_values": [-2.7, -1.8, 45.1]}], "localised_orbitals": [{"eV": -0.01, "spin": "down", "filling": 1.0, "share_on_the_near_atoms": 0.52, "largest_shares": {"N251": 0.22, "O197": 0.09, "O185": 0.08, "O107": 0.06}}, {"eV": 0.29, "spin": "down", "filling": 1.0, "share_on_the_near_atoms": 0.81, "largest_shares": {"N251": 0.32, "O220": 0.27, "O190": 0.07, "In31": 0.05}}, {"eV": 3.59, "spin": "down", "filling": 0.0, "share_on_the_near_atoms": 0.87, "largest_shares": {"N251": 0.65}}], "included_correction_for_periodic_images_eV": 0.04}, {"charge": "−2", "net_spin_moment_mu_B": 0, "atoms": [{"atom": "N251", "bonds_angstrom": {"Hf139": 2.003, "In31": 2.023, "In3": 2.056}, "bond_angles_degrees": [106.3, 117.7, 134.3], "iao_charge": -0.93}, {"atom": "F252", "bonds_angstrom": {"In12": 2.28, "In3": 2.361, "In5": 2.377}, "bond_angles_degrees": [95.9, 106.0, 145.0], "iao_charge": -0.53}, {"atom": "In3", "bonds_angstrom": {"N251": 2.056, "O220": 2.059, "O217": 2.114, "O120": 2.231, "F252": 2.361}, "iao_charge": 1.17, "iao_charge_in_the_clean_stack": 1.24}, {"atom": "O185", "bonds_angstrom": {"In13": 2.04, "Hf147": 2.099, "In47": 2.195}, "bond_angles_degrees": [98.5, 103.8, 117.0], "iao_charge": -0.81, "iao_charge_in_the_clean_stack": -0.82}, {"atom": "In5", "bonds_angstrom": {"O202": 2.034, "O173": 2.054, "O61": 2.098, "O128": 2.19, "F252": 2.377}, "iao_charge": 1.23, "iao_charge_in_the_clean_stack": 1.2}, {"atom": "O239", "bonds_angstrom": {"In11": 2.084, "In44": 2.225, "In8": 2.248}, "bond_angles_degrees": [82.0, 115.2, 121.7], "iao_charge": -0.83, "iao_charge_in_the_clean_stack": -0.82}, {"atom": "In19", "bonds_angstrom": {"O92": 2.07, "O58": 2.157, "O101": 2.16, "O125": 2.182, "O213": 2.189}, "iao_charge": 1.21, "iao_charge_in_the_clean_stack": 1.22}, {"atom": "O209", "bonds_angstrom": {"In28": 2.082, "In27": 2.202, "In36": 2.214, "In42": 2.317}, "bond_angles_degrees": [84.0, 89.6, 99.7, 119.8, 120.6, 143.7], "iao_charge": -0.83, "iao_charge_in_the_clean_stack": -0.81}], "new_bonds_angstrom": {"In3–N251": 2.06, "In3–F252": 2.36, "In5–F252": 2.38, "In12–F252": 2.28, "In28–O125": 2.36, "In31–N251": 2.02, "In51–O61": 2.26, "Hf139–N251": 2.0}, "broken_bonds_angstrom": {"In5–O239": 2.57, "In19–O209": 2.77, "In24–O61": 3.12, "In39–O125": 3.11, "In42–O81": 2.79, "In51–O83": 2.86}, "largest_move_of_a_host_atom_angstrom": {"within 5 Å": 0.54, "beyond": 0.42}, "localised_orbitals": [{"eV": 0.33, "spin": "both", "filling": 1.0, "share_on_the_near_atoms": 0.7, "largest_shares": {"N251": 0.35, "O197": 0.11, "O185": 0.09, "Hf139": 0.06}}, {"eV": 0.67, "spin": "both", "filling": 1.0, "share_on_the_near_atoms": 0.81, "largest_shares": {"N251": 0.37, "O220": 0.2, "In31": 0.07, "O190": 0.06}}, {"eV": 1.48, "spin": "both", "filling": 1.0, "share_on_the_near_atoms": 0.93, "largest_shares": {"N251": 0.7}}], "included_correction_for_periodic_images_eV": 0.23}], "higher_forms_with_the_passivant": {"charge +2": {"HSE06": [{"eV_higher": 0.07, "net_spin_moment_mu_B": 2, "new_bonds_angstrom": {"In2–O216": 2.31, "In3–O226": 2.19, "In3–N251": 2.49, "In5–O220": 2.31, "In7–O111": 2.37, "In7–O202": 2.12, "In8–O64": 2.21, "In12–F252": 2.23, "In13–O217": 2.21, "In16–O184": 2.23, "In17–O57": 2.29, "In21–O120": 2.33, "In23–O78": 2.19, "In24–O60": 2.11, "In28–O125": 2.28, "In31–O107": 2.48, "In31–O218": 2.32, "In38–O225": 2.26, "In46–O88": 2.19, "In49–O127": 2.19, "O107–N251": 1.22, "Hf138–O227": 2.37, "Hf139–N251": 2.31, "Hf139–F252": 2.14, "Hf168–O244": 2.54}, "broken_bonds_angstrom": {"In2–O79": 3.27, "In3–O185": 3.52, "In5–O239": 4.49, "In7–O61": 3.77, "In7–O88": 3.61, "In8–O96": 3.47, "In12–O107": 4.04, "In13–O60": 3.36, "In19–O209": 2.98, "In21–O220": 4.56, "In23–O111": 4.27, "In24–O107": 5.25, "In24–O202": 2.63, "In29–O130": 3.51, "In39–O125": 3.17, "In42–O81": 2.88, "In46–O225": 3.62, "In47–O120": 3.51, "O56–Hf131": 3.13, "O107–Hf139": 3.19, "Hf138–O184": 3.2}}], "r²SCAN": [{"eV_higher": 0.29, "net_spin_moment_mu_B": 0, "new_bonds_angstrom": {"In2–O216": 2.32, "In3–O130": 2.43, "In3–O226": 2.2, "In3–N251": 2.37, "In5–O220": 2.39, "In7–O111": 2.3, "In7–O202": 2.18, "In8–O64": 2.22, "In12–F252": 2.25, "In13–O107": 2.46, "In13–O217": 2.2, "In16–O184": 2.25, "In17–O57": 2.32, "In21–O120": 2.33, "In23–O78": 2.2, "In24–O60": 2.15, "In28–O125": 2.28, "In29–F252": 2.4, "In31–O107": 2.38, "In31–O218": 2.33, "In38–O225": 2.24, "In42–O209": 2.32, "In46–O88": 2.19, "In49–O127": 2.19, "In51–O220": 2.45, "O107–N251": 1.22, "Hf138–O227": 2.38, "Hf139–N251": 2.37, "Hf139–F252": 2.18}, "broken_bonds_angstrom": {"In2–O79": 3.24, "In3–O185": 3.61, "In5–O239": 4.57, "In7–O61": 3.89, "In7–O88": 3.59, "In8–O96": 3.48, "In12–O107": 4.21, "In13–O60": 3.39, "In19–O209": 2.97, "In21–O220": 4.66, "In23–O111": 4.31, "In23–O127": 2.77, "In24–O107": 5.33, "In29–O130": 3.65, "In39–O125": 3.17, "In42–O81": 2.85, "In46–O225": 3.61, "In47–O120": 3.46, "O56–Hf131": 3.08, "O107–Hf139": 3.11, "Hf138–O184": 3.19}}, {"eV_higher": 0.35, "net_spin_moment_mu_B": 2, "new_bonds_angstrom": {"In3–N251": 2.22, "In3–F252": 2.13, "In13–O174": 2.2, "In31–F252": 2.11, "Hf139–O220": 2.3, "Hf139–O250": 2.3, "O220–N251": 1.25}, "broken_bonds_angstrom": {"In3–O220": 2.54, "In12–O220": 3.41, "In13–O90": 2.9, "In21–O220": 3.13}}, {"eV_higher": 0.49, "net_spin_moment_mu_B": 2, "new_bonds_angstrom": {"In3–F252": 2.12, "In13–O174": 2.19, "In31–F252": 2.12, "Hf139–O250": 2.3, "Hf139–N251": 2.32, "O220–N251": 1.28}, "broken_bonds_angstrom": {"In12–O220": 2.7, "In13–O90": 2.93, "In21–O220": 2.67}}, {"eV_higher": 0.55, "net_spin_moment_mu_B": 0, "new_bonds_angstrom": {"In3–N251": 2.27, "In3–F252": 2.13, "In13–O174": 2.21, "In29–O116": 2.39, "In31–F252": 2.08, "O59–Hf141": 2.19, "O113–N251": 1.43, "O119–Hf164": 2.67, "Hf139–O250": 2.08, "Hf139–N251": 2.32, "O220–N251": 1.53}, "broken_bonds_angstrom": {"In13–O90": 2.79, "In24–O174": 2.92, "O98–Hf169": 3.18, "O113–Hf139": 2.96, "O113–Hf142": 3.6, "O129–Hf147": 3.14, "Hf141–O250": 3.44, "Hf168–O244": 3.13}}, {"eV_higher": 0.58, "net_spin_moment_mu_B": 0, "new_bonds_angstrom": {"In3–N251": 2.15, "In3–F252": 2.25, "In13–O174": 2.21, "In21–N251": 2.47, "In29–O116": 2.43, "In31–F252": 2.22, "Hf139–O250": 2.41, "Hf139–F252": 2.36, "O220–N251": 1.22}, "broken_bonds_angstrom": {"In3–O220": 2.66, "In13–O90": 2.85, "In21–O220": 3.39}}, {"eV_higher": 0.72, "net_spin_moment_mu_B": 0, "new_bonds_angstrom": {"In3–N251": 2.16, "In3–F252": 2.14, "In13–O174": 2.13, "In17–O113": 2.23, "In29–O116": 2.26, "In31–F252": 2.08, "O59–Hf141": 2.26, "O113–Hf147": 2.29, "O113–N251": 1.44, "Hf139–O220": 2.18, "Hf139–O250": 2.2, "Hf144–O203": 2.12, "O220–N251": 1.4}, "broken_bonds_angstrom": {"In3–O220": 3.2, "In12–O220": 3.63, "In13–O90": 3.29, "In17–O203": 3.31, "In21–O113": 3.62, "In24–O174": 3.36, "In29–O130": 3.19, "O98–Hf169": 3.22, "O113–Hf139": 3.55, "O113–Hf142": 4.88, "O129–Hf147": 3.38, "Hf141–O250": 3.46, "Hf166–O197": 3.08}}, {"eV_higher": 0.78, "net_spin_moment_mu_B": 0, "new_bonds_angstrom": {"In3–F252": 2.22, "In12–N251": 2.22, "In31–F252": 2.23, "O107–N251": 1.25, "Hf139–N251": 2.2, "Hf139–F252": 2.23}, "broken_bonds_angstrom": {"In12–O107": 3.03}}, {"eV_higher": 0.88, "net_spin_moment_mu_B": 0, "new_bonds_angstrom": {"In3–N251": 2.24, "In3–F252": 2.18, "In29–O116": 2.47, "In31–F252": 2.14, "O107–N251": 1.43, "Hf139–O250": 2.3, "Hf139–N251": 2.21, "O220–N251": 1.5}, "broken_bonds_angstrom": {"In7–O61": 2.76}}, {"eV_higher": 0.91, "net_spin_moment_mu_B": 0, "new_bonds_angstrom": {"In3–N251": 2.23, "In3–F252": 2.15, "In13–O174": 2.26, "In29–O116": 2.46, "In31–F252": 2.14, "Hf139–O250": 2.29, "Hf139–N251": 2.37, "O220–N251": 1.26}, "broken_bonds_angstrom": {"In13–O90": 2.71, "In21–O220": 3.02, "Hf149–O224": 2.98}}, {"eV_higher": 1.26, "net_spin_moment_mu_B": 0, "new_bonds_angstrom": {"In3–N251": 2.32, "In3–F252": 2.16, "In31–F252": 2.07, "O107–N251": 1.47, "O113–N251": 1.48, "Hf139–O250": 2.29, "Hf139–N251": 2.14}, "broken_bonds_angstrom": {"In7–O61": 3.39, "In24–O107": 3.58, "O113–Hf142": 3.31}}]}, "charge +1": {"HSE06": [{"eV_higher": 0.07, "net_spin_moment_mu_B": 1, "new_bonds_angstrom": {"In3–N251": 2.05, "In3–F252": 2.28, "In21–N251": 2.2, "In31–F252": 2.2, "Hf139–O250": 2.57, "Hf139–F252": 2.28, "O220–N251": 1.32}, "broken_bonds_angstrom": {"In3–O220": 2.56, "In21–O220": 3.2}}], "r²SCAN": [{"eV_higher": 0.03, "net_spin_moment_mu_B": 1, "new_bonds_angstrom": {"In3–O226": 2.26, "In3–N251": 2.23, "In5–O220": 2.37, "In7–O111": 2.3, "In7–O202": 2.17, "In8–O64": 2.23, "In12–F252": 2.23, "In13–O107": 2.3, "In13–O217": 2.21, "In16–O184": 2.25, "In21–O120": 2.33, "In23–O78": 2.19, "In24–O60": 2.14, "In28–O125": 2.27, "In29–F252": 2.37, "In31–O107": 2.17, "In31–O218": 2.47, "In38–O225": 2.23, "In42–O209": 2.31, "In46–O88": 2.2, "In49–O127": 2.19, "In51–O220": 2.47, "O107–N251": 1.34, "Hf138–O227": 2.38, "Hf139–N251": 2.27, "Hf139–F252": 2.18}, "broken_bonds_angstrom": {"In2–O79": 3.19, "In3–O185": 3.54, "In5–O239": 4.61, "In7–O61": 3.84, "In7–O88": 3.59, "In8–O96": 3.48, "In12–O107": 4.23, "In13–O60": 3.44, "In19–O209": 2.98, "In21–O220": 4.65, "In23–O111": 4.3, "In23–O127": 2.76, "In24–O107": 5.35, "In29–O130": 3.62, "In39–O125": 3.25, "In42–O81": 2.85, "In46–O225": 3.6, "In47–O120": 3.48, "O56–Hf131": 2.85, "O107–Hf139": 3.15, "Hf138–O184": 3.18}}, {"eV_higher": 0.1, "net_spin_moment_mu_B": 1, "new_bonds_angstrom": {"In3–N251": 2.05, "In3–F252": 2.27, "In21–N251": 2.21, "In31–F252": 2.21, "Hf139–O250": 2.47, "Hf139–F252": 2.29, "O220–N251": 1.34}, "broken_bonds_angstrom": {"In3–O220": 2.54, "In21–O220": 3.25}}, {"eV_higher": 0.28, "net_spin_moment_mu_B": 1, "new_bonds_angstrom": {"In3–N251": 2.12, "In3–F252": 2.19, "In31–F252": 2.12, "Hf139–O250": 2.33, "O220–N251": 1.38}, "broken_bonds_angstrom": {"In21–O220": 3.4, "Hf149–O224": 3.05}}, {"eV_higher": 0.34, "net_spin_moment_mu_B": 1, "new_bonds_angstrom": {"In3–N251": 2.09, "In3–F252": 2.2, "In29–O116": 2.45, "In31–F252": 2.12, "Hf139–N251": 2.3}, "broken_bonds_angstrom": {"Hf149–O224": 2.94}}, {"eV_higher": 0.44, "net_spin_moment_mu_B": 1, "new_bonds_angstrom": {"In3–N251": 2.3, "In3–F252": 2.21, "In31–O218": 2.43, "In31–F252": 2.15, "Hf139–O250": 2.48, "Hf139–N251": 2.3, "O190–N251": 1.4}}, {"eV_higher": 0.49, "net_spin_moment_mu_B": 1, "new_bonds_angstrom": {"In3–F252": 2.14, "In31–F252": 2.09, "Hf139–O250": 2.18, "Hf139–N251": 2.23, "Hf145–N251": 2.23, "O224–N251": 1.38}, "broken_bonds_angstrom": {"Hf139–O224": 3.11}}, {"eV_higher": 2.03, "net_spin_moment_mu_B": 1, "new_bonds_angstrom": {"In3–N251": 2.26, "In31–N251": 2.28, "Hf139–O250": 2.47, "Hf139–N251": 2.35, "N251–F252": 1.44}}]}, "charge 0": {"r²SCAN": [{"eV_higher": 0.51, "net_spin_moment_mu_B": 0, "new_bonds_angstrom": {"In3–F252": 2.13, "In13–O174": 2.3, "In31–N251": 2.14, "Hf139–O250": 2.26, "Hf139–N251": 2.13, "Hf145–N251": 2.19, "O224–N251": 1.5}, "broken_bonds_angstrom": {"In13–O90": 2.6, "In31–O224": 2.72, "Hf139–O224": 3.01}}, {"eV_higher": 0.57, "net_spin_moment_mu_B": 0, "new_bonds_angstrom": {"In3–N251": 2.12, "In3–F252": 2.16, "In21–N251": 2.23, "In31–F252": 2.09, "Hf139–O250": 2.41, "Hf139–N251": 2.38, "O220–N251": 1.57}, "broken_bonds_angstrom": {"In21–O220": 3.03, "Hf149–O224": 3.07}}, {"eV_higher": 0.68, "net_spin_moment_mu_B": 0, "new_bonds_angstrom": {"In3–N251": 2.27, "In3–F252": 2.21, "In31–N251": 2.14, "In31–F252": 2.19, "Hf139–N251": 2.22, "O190–N251": 1.55}}, {"eV_higher": 0.72, "net_spin_moment_mu_B": 0, "new_bonds_angstrom": {"In3–N251": 2.23, "In3–F252": 2.36, "In5–F252": 2.39, "In31–N251": 2.11, "In38–O225": 2.49, "Hf139–N251": 2.27, "O190–N251": 1.56}, "broken_bonds_angstrom": {"In46–O225": 3.13}}, {"eV_higher": 0.98, "net_spin_moment_mu_B": 2, "new_bonds_angstrom": {"In3–N251": 2.29, "In3–F252": 2.22, "In16–O184": 2.35, "In28–O125": 2.3, "In30–F252": 2.39, "In31–N251": 2.19, "In42–O209": 2.28, "Hf138–O227": 2.48, "Hf139–O250": 2.43, "Hf139–N251": 2.27}, "broken_bonds_angstrom": {"In3–O185": 2.78, "In19–O209": 2.85, "In24–O61": 2.94, "In39–O125": 3.25, "In42–O81": 2.89, "In51–O83": 2.84, "Hf138–O184": 2.87}}, {"eV_higher": 1.01, "net_spin_moment_mu_B": 0, "new_bonds_angstrom": {"In3–N251": 2.06, "In3–F252": 2.21, "In21–N251": 2.12, "In31–F252": 2.22, "In34–O64": 2.46, "In46–N251": 2.31, "In48–O57": 2.45, "Hf139–O250": 2.45, "Hf139–F252": 2.27}, "broken_bonds_angstrom": {"In21–O220": 3.25, "In34–O86": 2.79}}, {"eV_higher": 1.06, "net_spin_moment_mu_B": 0, "new_bonds_angstrom": {"In3–N251": 2.16, "In3–F252": 2.18, "In31–N251": 2.37, "In31–F252": 2.12, "Hf139–O250": 2.23, "Hf139–N251": 2.13, "O220–N251": 1.65}, "broken_bonds_angstrom": {"In21–O220": 2.55, "Hf139–O224": 2.88}}, {"eV_higher": 1.14, "net_spin_moment_mu_B": 0, "new_bonds_angstrom": {"In3–N251": 2.15, "In31–N251": 2.13, "Hf139–N251": 2.3}}]}, "charge −1": {"r²SCAN": [{"eV_higher": 0.04, "net_spin_moment_mu_B": 1, "new_bonds_angstrom": {"In3–N251": 2.14, "In3–F252": 2.26, "In12–F252": 2.35, "In16–O184": 2.4, "In28–O125": 2.33, "In31–N251": 2.09, "In42–O209": 2.3, "In51–O61": 2.3, "Hf138–O227": 2.53, "Hf139–N251": 2.2}, "broken_bonds_angstrom": {"In3–O185": 2.88, "In19–O209": 2.77, "In24–O61": 3.03, "In39–O125": 3.17, "In51–O83": 2.84}}, {"eV_higher": 0.33, "net_spin_moment_mu_B": 1, "new_bonds_angstrom": {"In3–N251": 2.09, "In13–O174": 2.26, "In24–F252": 2.23, "In31–N251": 2.09, "Hf139–N251": 2.19, "Hf139–F252": 2.32, "Hf145–F252": 2.22}, "broken_bonds_angstrom": {"In13–O90": 2.8}}, {"eV_higher": 0.43, "net_spin_moment_mu_B": 1, "new_bonds_angstrom": {"In3–N251": 2.14, "In3–F252": 2.29, "In13–F252": 2.32, "In31–N251": 2.13, "In31–F252": 2.19, "Hf139–O250": 2.24, "Hf139–N251": 2.11}, "broken_bonds_angstrom": {"Hf139–O224": 3.05}}]}, "charge −2": {"r²SCAN": [{"eV_higher": 0.45, "net_spin_moment_mu_B": 0, "new_bonds_angstrom": {"In1–F252": 2.24, "In3–N251": 2.06, "In13–F252": 2.13, "In31–N251": 2.03, "In51–O61": 2.3, "Hf139–N251": 2.02}, "broken_bonds_angstrom": {"In1–O115": 2.94, "In13–O90": 3.08, "In24–O61": 3.17, "In51–O83": 2.88}}, {"eV_higher": 0.63, "net_spin_moment_mu_B": 0, "new_bonds_angstrom": {"In3–N251": 2.07, "In3–F252": 2.32, "In13–F252": 2.2, "In31–N251": 2.07, "In31–F252": 2.22, "Hf139–O250": 2.41, "Hf139–N251": 1.97}, "broken_bonds_angstrom": {"In3–O185": 2.82, "In24–O61": 3.13, "In51–O83": 2.87, "Hf139–O224": 3.15}}]}}, "charges_tried_and_not_held_with_the_passivant": {"r²SCAN": {"+6": "the charge or a change of bonds went elsewhere in the stack"}}, "run_times": ["r²SCAN relaxation in our DFT code, 113 runs (250 to 251 atoms): 86 to 2,715 s each on 16 vCPUs (AMD EPYC, AMD EPYC 9755, Intel Xeon, Intel Xeon 6975P-C).", "search of the defect's forms with the learned potential PET-MAD, 7 runs (250 to 251 atoms): 372 to 754 s each on 16 vCPUs (AMD EPYC).", "r²SCAN single point with a search for lower states in our DFT code, 14 runs (250 to 251 atoms): 163 to 686 s each on 32 vCPUs (AMD EPYC, Intel Xeon).", "r²SCAN rough single points on the proposed forms in our DFT code, 20 runs (250 to 251 atoms): 48 to 496 s each on 16 vCPUs (AMD EPYC, AMD EPYC 9755, Intel Xeon, Intel Xeon 6975P-C).", "relaxations with a learned potential, and not DFT, 41 runs (250 to 251 atoms): 6 to 42 s each on one shared H100.", "r²SCAN relaxation in our DFT code, 103 runs (250 to 251 atoms): 14 to 50 s each on one H100.", "r²SCAN single point with a search for lower states in our DFT code, 20 runs (250 to 251 atoms): 17 to 41 s each on one H100.", "HSE06 relaxation in our DFT code, 11 runs (250 to 251 atoms): 23 to 49 s each on one H200.", "HSE06 single point with a search for lower states in our DFT code, 8 runs (250 to 251 atoms): 54 to 136 s each on one H200.", "HSE06 relaxation in our DFT code, 19 runs (250 to 251 atoms): 25 to 104 s each on one H100.", "HSE06 single point with a search for lower states in our DFT code, 15 runs (250 to 251 atoms): 56 to 159 s each on one H100.", "HISS single point with a search for lower states in our DFT code, 10 runs (250 to 251 atoms): 70 to 184 s each on one H100.", "HISS single point with a search for lower states in our DFT code, 5 runs (250 atoms): 77 to 165 s each on one H200.", "TASK single point with a search for lower states in our DFT code, 10 runs (250 to 251 atoms): 17 to 39 s each on one H100.", "TASK single point with a search for lower states in our DFT code, 5 runs (250 atoms): 154 to 939 s each on 32 vCPUs (AMD EPYC, Intel Xeon)."]}